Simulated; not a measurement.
{"formula": "YAl2", "space_group": "Fd-3m", "property": "the elastic constants, and the bulk, shear and Young's moduli", "method": {"name": "small strains, starting from the crystal as relaxed in PBEsol", "program": "our DFT code", "run_in": "PBEsol", "as_run": ["Our DFT code strained the relaxed crystal, in PBEsol."], "in_general": "The cell is strained slightly along each independent direction, its atoms are relaxed, and the elastic constants are read from the stresses, in the ground state's own method and magnetic order. The moduli are Hill's means for a dense polycrystal at 0 K. They say how a perfect crystal gives at first, and nothing of when it yields or breaks. Our DFT code, VASP or ABINIT gives the forces and stresses, and our own scripts fit the constants to them. Outside our DFT code they also relax the atoms, and they correct VASP's stress for its cutoff."}, "notes": ["Our DFT code strained the relaxed crystal, in PBEsol."], "values": {"bulk_modulus_in_GPa": 85, "shear_modulus_in_GPa": 65, "Young's_modulus_in_GPa": 155}, "structure": {"origin_choice": 2, "cell": {"a": 7.808}, "sites": [["Y", "8a", 0.125, 0.125, 0.125], ["Al", "16d", 0.5, 0.5, 0.5]], "relaxed_in": "PBEsol", "starting_structure": "a calculated one from the Materials Project"}, "notes_on_the_results": {"notes": ["Elastic constants in GPa (atoms relaxed under strains of about 2%): C₁₁ = 182, C₁₂ = 35.8, C₄₄ = 59.9.", "A polycrystal, by Hill's mean: bulk modulus 84.7 GPa, shear modulus 64.9 GPa, Young's modulus 155 GPa, Poisson's ratio 0.19."]}, "run_times": {"this_calculation": ["Our DFT code, PBEsol relaxation in a fixed cell for the elastic constants, 2 runs (6 atoms, 12×12×12 k-mesh, 3 steps): 14 to 17 s each on 16 vCPUs (Intel Xeon)."]}}